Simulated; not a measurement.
{"formula": "Ti3SbN", "space_group": "C2/m", "property": "relaxed structure and formation energy", "method": {"name": "r²SCAN", "program": "dft", "known_error": "On compounds other than oxides and halides in our tests, it missed measured formation enthalpies by 0.06 eV per atom and volumes by 1.6% on average. Its competing phases and elements may have used any of our builds. Put on one zero, their energies agreed within 0.13 meV per atom in nine of ten, but about one magnetic run in fifty ended in another state."}, "notes": ["A learned potential took the relaxation's first steps, and DFT finished it. No distortion of lower symmetry was looked for, except any that an order of spins or orbitals brings, so the crystal may be unstable against one.", "The values with spin–orbit coupling rest on a further run, with no atom moved. All the others leave it out.", "The hull is built from a list of measured and predicted phases of these elements, in the same method. Most of those were relaxed by a learned potential and then loosely by DFT, which in a few left the potential's cell as it was.", "In our tests the cohesive energies of 22 transition metals missed by 0.4 eV per atom on average, and a compound carries its elements' errors in proportion.", "The states at the Fermi level are averaged over about 0.1 eV.", "A label such as Ti1 counts that element's sites, in the structure's order.", "The formation energy is relative to ω-Ti (lower in r²SCAN than its usual form), rhombohedral Sb and N₂ molecules."], "values": {"formation_energy_eV_per_atom": -1.026, "energy_above_hull_meV_per_atom": 102, "cohesive_energy_eV_per_atom": 5.3, "band_gap_eV": 0.0, "states_at_fermi_level_per_eV_per_atom": 0.56, "unenhanced_sommerfeld_coefficient_mJ_per_K2_per_mol_of_atoms": 1.32, "density_g_per_cm3": 6.12, "volume_Å3_per_atom": 15.17, "magnetic_order": "none", "formation_energy_with_spin_orbit_eV_per_atom": -1.025, "band_gap_with_spin_orbit_eV": 0.0, "states_at_fermi_level_with_spin_orbit_per_eV_per_atom": 0.56, "dimensions_of_bonding": 3, "is_polar": false, "nearest_neighbours_Å": {"Ti–N": 2.04, "Ti–Sb": 2.86}, "neighbours": {"Ti1": "2 N at 2.07 and 2.11 Å (94° apart), 3 Sb (2 at 2.86 and 1 at 3.36 Å) and 9 Ti at 2.86 to 3.14 Å", "Ti2": "1 N at 2.15 Å, 7 Ti at 2.93 to 3.14 Å and 5 Sb (2 at 2.94, 2 at 3.00 and 1 at 3.02 Å)", "Ti3": "3 N (2 at 2.04 and 1 at 2.07 Å), 11 Ti at 2.73 to 3.39 Å and 1 Sb at 2.96 Å", "Sb": "9 Ti at 2.86 to 3.36 Å and 3 Sb (1 at 3.08 and 2 at 3.26 Å)", "N": "6 Ti at 2.04 to 2.15 Å [NTi₆ octahedron, angles 83 to 97°]"}, "lowest_mixture_of_other_formulas": [{"formula": "Ti6N5", "space_group": "C2/m", "share_of_atoms": 0.44, "formation_energy_eV_per_atom": -1.854, "structure_is_from": "Alexandria"}, {"formula": "Ti5Sb3", "space_group": "Pnma", "share_of_atoms": 0.32, "formation_energy_eV_per_atom": -0.562, "structure_is_from": "the Materials Project"}, {"formula": "Ti2Sb", "space_group": "Cmce", "share_of_atoms": 0.24, "formation_energy_eV_per_atom": -0.551, "structure_is_from": "our own calculations"}], "energy_above_that_mixture_meV_per_atom": 102}, "structure": {"cell": {"a": 9.872, "b": 4.05, "c": 8.432, "beta": 115.84}, "sites": [["Ti", "4i", 0.1166, 0, 0.1768], ["Ti", "4i", 0.1315, 0, 0.6841], ["Ti", "4i", 0.3533, 0, 0.0539], ["Sb", "4i", 0.393, 0, 0.5894], ["N", "4i", 0.1203, 0, 0.9326]], "relaxed_in": "r²SCAN", "before_relaxation": {"source": "a calculated one from the Alexandria database", "space_group": "C2/m", "cell": {"a": 9.893, "b": 4.082, "c": 8.438, "beta": 115.37}, "sites": [["Ti", "4i", 0.1143, 0, 0.1754], ["Ti", "4i", 0.1311, 0, 0.6835], ["Ti", "4i", 0.3531, 0, 0.0536], ["Sb", "4i", 0.3925, 0, 0.5905], ["N", "4i", 0.121, 0, 0.9324]]}}, "notes_on_the_results": {"notes": ["Through its 2 N, Ti1 shares an edge with 1 Ti, and corners with 8 Ti (Ti–N–Ti 90 to 178°). Through its 1 N, Ti2 shares corners with 5 Ti (Ti–N–Ti 88 to 178°). Through its 3 N, Ti3 shares edges with 2 Ti, and corners with 11 Ti (Ti–N–Ti 88 to 177°). That count leaves out Sb.", "Another structure of this formula, one from Alexandria in space group Cmcm, lies 89 meV per atom below the crystal. That structure has a formation energy of −1.114 eV per atom and 14.8 Å³ per atom, and is listed with 10 atoms in its primitive cell. On its own mesh of k-points, that structure's gap is zero in r²SCAN.", "No lower state came from starting with parallel or opposed spins. The first, coarse run had moments, which died in the relaxation."]}, "run_times": {"relaxation_and_ground_state": ["The learned potential PET-MAD, first guess at the structure, which DFT may not use (10 atoms): 14 s on 4 vCPUs (AMD EPYC).", "r²SCAN single point, 3 runs (10 atoms): from 14 s (240 k-points, light settings) to 25 s (64 k-points, spin-polarised) on 4 vCPUs (Intel Xeon), summing to 56 s.", "r²SCAN single point, 9 runs: from 6 s (10 atoms, 240 k-points, spin-polarised, light settings) to 33 s (20 atoms, 120 k-points, spin-polarised, light settings) on 16 vCPUs, summing to 2.6 min.", "r²SCAN relaxation, 2 runs (10 atoms, 240 k-points, spin-polarised, 8 steps): 30 to 37 s each on 16 vCPUs (Intel Xeon).", "r²SCAN single point with band energies (10 atoms, 288 k-points, bands at 432 k-points): 20 s on 16 vCPUs (Intel Xeon).", "r²SCAN single point with density of states (10 atoms, 144 k-points, 1,152-point k-mesh for the density of states): 13 s on 16 vCPUs (Intel Xeon).", "r²SCAN+SOC single point with density of states (10 atoms, 144 k-points, 1,152-point k-mesh for the density of states): 50 s on 16 vCPUs (Intel Xeon).", "Together these used 86 vCPU-minutes."]}}